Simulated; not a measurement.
{"formula": "Fe4CoAl2", "space_group": "R-3m", "property": "magnetic ground state among collinear orders", "method": {"name": "r²SCAN", "program": "dft", "known_error": "On metals of V to Ni other than oxides and halides in our tests, it told rightly whether a magnet has a net moment or is an antiferromagnet in 82 of 96, made strong magnets' net moments 14% too large on average, and gave moments to 13 of 22 that have no magnetic order. Its competing phases and elements may have used one too. Put on one zero, their energies agreed within 0.13 meV per atom in nine of ten, but about one magnetic run in fifty ended in another state."}, "notes": ["The moments are spins alone, and a site's is that within a sphere whose radius is about 0.4 of its atom's shortest bond.", "A label such as Fe1 counts that element's sites, in the structure's order.", "Moments that are too large can reverse the polarisation's sign, as they do in iron.", "r²SCAN puts the magnetic metals Cr, Fe and Co too low in energy beside many of their compounds, so one that has been made can seem unstable, most of all where that element is among its competing phases.", "In our tests r²SCAN made most magnetic metals' net moments too large, a few by over half. A weak moment can be several times too large, and even a large one may not be real."], "caution": "Some of these results are doubtful; see the notes after them.", "structure": {"cell": {"a": 4.079, "c": 17.462}, "sites": [["Fe", "6c", 0, 0, 0.1369], ["Fe", "6c", 0, 0, 0.4339], ["Co", "3a", 0, 0, 0], ["Al", "6c", 0, 0, 0.2844]], "relaxed_in": "r²SCAN", "starting_structure": "a calculated one from the Alexandria database"}, "values": {"magnetic_order": "ferromagnetic", "kind_of_order_is_decided_in_this_method": true, "net_moment_μB_per_formula_unit": 10.78, "magnetisation_T": 1.5, "site_moments_μB": {"Fe1": 2.69, "Fe2": 2.44, "Co": 1.31, "Al": -0.1}, "spin_polarisation_at_fermi_level_percent": -32, "list_of_orders": [{"order": "parallel spins", "energy_meV_per_magnetic_atom": 0}, {"order": "spins opposed in none of the Fe2–Fe2 pairs at 2.31 Å, none of the Co–Fe1 pairs at 2.39 Å and 1/3 of the Fe1–Fe2 pairs at 2.44 Å", "energy_meV_per_magnetic_atom": 95}, {"order": "spins opposed in half of the Fe2–Fe2 pairs at 2.31 Å, half of the Co–Fe1 pairs at 2.39 Å and 1/6 of the Fe1–Fe2 pairs at 2.44 Å (1.0 μB on Co)", "energy_meV_per_magnetic_atom": 121}, {"order": "spins opposed in all of the Fe2–Fe2 pairs at 2.31 Å, none of the Co–Fe1 pairs at 2.39 Å and none of the Fe1–Fe2 pairs at 2.44 Å", "energy_meV_per_magnetic_atom": 156}]}, "ground_state": {"method": "r²SCAN", "program": "dft", "energy_above_hull_meV_per_atom": 54}, "notes_on_the_results": {"notes": ["By their coarse meshes of k-points, the list's energies can be several meV off.", "The polarisation is averaged over about 0.1 eV, and is negative since it favours the minority spin.", "This is the lowest state found from 21 collinear starts. The list's distances and energies, per Fe or Co atom, are from rougher runs with fewer k-points, on the structure relaxed from parallel spins. With the two compared states relaxed and with the full k-points, the best other state lies 78 meV per Fe or Co atom higher. The list leaves out further states, from +164 up."]}}